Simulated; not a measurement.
{"subject": "Diffusion of W in place of Ti, with one Ti vacancy, along the Σ13 (510)[001] symmetric tilt boundary of TiN (rock salt)", "series": ["Vacancies, alone or with a guest, diffusing along the Σ13 (510)[001] symmetric tilt boundary of TiN (rock salt), in which the moving element changes", "Diffusion of W in place of Ti, with one Ti vacancy, along grain boundaries of TiN (rock salt), in which the boundary changes"], "method": "Plane-wave PAW r²SCAN, at a cutoff of 510 eV, with no spin–orbit coupling, zero-point energy, tunnelling or entropy. The periodic cell has 232 sites and one defect, 8.5 Å from its images. Its size is fixed, as are the atoms at its second boundary, 13.3 Å away. The perfect crystal's cell has 128 sites, and meshes that are about as dense. A learned potential proposed the defect's forms and the hops between them, some of several atoms at once, within about 4.5 Å of the boundary. An optimiser of ours then relaxed on r²SCAN's forces the forms that might be lowest, and the forms and saddles of the lowest routes, aiming at 0.03 eV/Å, on 4 k-points and with a Gaussian smearing of 0.25 eV. Those runs had no spin. It passed by those of the host's hops that the potential, corrected by the case's DFT results, put about 0.3 eV or more under their route's top. For some lesser hop it found only a path that stays under the route's top, and no saddle. Hops in which atoms pass from site to site in a ring round the cell were left out. Each relaxed hop was traced from end to end, in steps that move no atom by more than about 1 Å, so a short one may have no points but its ends and its top. No frequencies were calculated. Each energy is a single point on 24 k-points, with a search for lower electronic states, extrapolated from a smearing of 0.15 eV. There the program solves a few k-points and interpolates to the rest, and the search's trials take a coarser mesh. The other methods are such single points on r²SCAN's deciding structures, on 24 k-points, scaled to their own volume of TiN: PBEsol (480 eV, lengths × 0.9931) and RPBE (480 eV, lengths × 1.01). Lengths, charges and moments are r²SCAN's. A route is a chain of hops that carries W on without end, at least partly along the named direction, and its migration barrier is its highest point over that defect's lowest form. A guest and its vacancy or extra atom travel together, within about half the cell's width, so routes on which they part are left out. Of the host's atoms only Ti was sent from site to site, so forms and routes with antisites weren't sought, though any that turned up count. They could raise or lower the barrier. Each migration barrier counts from the lowest state in its own cell, so where the boundary binds the mover it can have a higher one than the crystal and still carry more.", "known_errors": "In random cases without a gap, a second search, twice as hard and on another potential, changed the easiest direction's value by 0.03 eV on average (2% of the mean value), and by over 0.1 eV in 4 of 32, and the other direction's by 0.02 eV on average (1% of the mean value), and by over 0.1 eV in 3 of 32. In tests, mostly of metals' grain boundaries, a new search in a cell of about twice the area changed the easiest direction's value by 0.15 eV on average (8% of the mean value), and by over 0.1 eV in 7 of 12, and the other direction's by 0.13 eV on average (6% of the mean value), and by over 0.1 eV in 3 of 11. One ordered boundary or interface at 0 K isn't a real one, which is more disordered and has many routes.", "lab_check": "Too few measurements could be compared to pass or fail our migration barriers in conducting compounds. The mean error of r²SCAN was 1.56 eV for 3 loosely measured activation energies of guests in films of TiN (205% of their size, with all of ours too high). Such measurements disagree widely, and a film may have open gaps between its grains.", "clean_boundary": {"method": "r²SCAN", "crystal": "rock salt", "sigma": 13, "disorientation_deg": 22.62, "energy_J_m2": 2.165, "excess_volume_A": 1.24, "work_of_separation_J_m2": 1.45, "roomiest_hole_radius_A": 2.83, "roomiest_hole_radius_in_the_bulk_A": 1.83, "repeat_in_coincidence_cells": 1, "found_by": "A search of 475 trials on interatomic potentials, ranked by the learned PET-MAD, varied the grains' slide, the boundary's number of atoms and its repeat, at the crystal's composition. r²SCAN relaxed the lowest candidates, and this is the lowest of those that ended soundly, or the simplest that ties with it."}, "in_the_perfect_crystal": [{"defect": "W in place of Ti, with one Ti vacancy", "searched": {"PET-MAD": {"starts": 20, "forms": 4, "paths": 11}, "r²SCAN": {"forms": 2, "paths": 1}}, "forms": [{"form": "A", "W": {"neighbours_A": {"N": [2.07, 2.07, 2.14, 2.14, 2.18, 2.18]}, "next_atom_beyond_those_A": 2.9, "Voronoi_volume_A3": 9.7, "from_the_nearest_Ti_site_A": 0.09, "Bader_charge_e": 1.89}, "emptiest_Ti_site_before_it_was_emptied": {"neighbours_A": {"N": [2.12, 2.12, 2.12, 2.12, 2.12, 2.12]}, "next_atom_beyond_those_A": 2.99, "Voronoi_volume_A3": 9.5}, "nearest_atom_to_that_site_now_A": 2.14, "W_to_that_A": 2.9, "over_the_lowest_form_eV": {"r²SCAN": 0.0}}, {"form": "B", "W": {"neighbours_A": {"N": [2.13, 2.14, 2.14, 2.14, 2.14, 2.15]}, "next_atom_beyond_those_A": 2.9, "Voronoi_volume_A3": 9.8, "from_the_nearest_Ti_site_A": 0.09, "Bader_charge_e": 1.75}, "emptiest_Ti_site_before_it_was_emptied": {"neighbours_A": {"N": [2.12, 2.12, 2.12, 2.12, 2.12, 2.12]}, "next_atom_beyond_those_A": 2.99, "Voronoi_volume_A3": 9.5}, "nearest_atom_to_that_site_now_A": 2.17, "W_to_that_A": 4.32, "over_the_lowest_form_eV": {"r²SCAN": 0.07}}], "main_hops": [{"hop": 1, "between_forms": ["A", "A"], "atoms_that_move_A": [["W", 2.81]], "W_at_the_top": {"neighbours_A": {"N": [1.89, 1.89, 2.09, 2.09]}, "next_atom_beyond_those_A": 2.49, "Voronoi_volume_A3": 10.7, "Bader_charge_e": 1.84}, "top_over_its_two_ends_eV": {"r²SCAN": [4.42, 4.42]}, "top_over_the_lowest_form_eV": {"r²SCAN": 4.42}}], "lowest_route_in_any_direction": {"hops_in_a_repeat": 4, "repeat_A": 3.0, "highest_hop": 1, "migration_barrier_eV": {"r²SCAN": 4.42, "PBEsol": 4.69, "RPBE": 4.12}}}], "at_the_boundary": [{"defect": "W in place of Ti, with one Ti vacancy", "searched": {"PET-MAD": {"starts": 178, "forms": 171, "paths": 417}, "r²SCAN": {"forms": 48, "paths": 22, "further_tops_looked_at": 13}}, "forms": [{"form": "A", "W": {"height_A": 1.38, "neighbours_A": {"N": [2.01, 2.09, 2.12, 2.18, 2.19]}, "next_atom_beyond_those_A": 2.5, "Voronoi_volume_A3": 10.1, "from_the_nearest_Ti_site_A": 0.13, "Bader_charge_e": 1.76}, "emptiest_Ti_site_before_it_was_emptied": {"height_A": 3.34, "neighbours_A": {"N": [2.1, 2.12, 2.12, 2.12, 2.16, 2.27]}, "next_atom_beyond_those_A": 2.8, "Voronoi_volume_A3": 9.8}, "nearest_atom_to_that_site_now_A": 2.08, "W_to_that_A": 2.95, "over_the_lowest_form_eV": {"r²SCAN": 0.0}}, {"form": "B", "W": {"height_A": 3.27, "neighbours_A": {"N": [2.15, 2.16, 2.16, 2.17, 2.17, 2.26]}, "next_atom_beyond_those_A": 2.71, "Voronoi_volume_A3": 10.2, "from_the_nearest_Ti_site_A": 0.07, "Bader_charge_e": 1.53}, "emptiest_Ti_site_before_it_was_emptied": {"height_A": 3.34, "neighbours_A": {"N": [2.1, 2.12, 2.12, 2.12, 2.16, 2.27]}, "next_atom_beyond_those_A": 2.8, "Voronoi_volume_A3": 9.8}, "nearest_atom_to_that_site_now_A": 2.07, "W_to_that_A": 4.23, "over_the_lowest_form_eV": {"r²SCAN": 0.04}}, {"form": "C", "W": {"height_A": 2.94, "neighbours_A": {"N": [2.03, 2.08, 2.14, 2.15, 2.16, 2.2]}, "next_atom_beyond_those_A": 2.89, "Voronoi_volume_A3": 9.6, "from_the_nearest_Ti_site_A": 0.11, "Bader_charge_e": 1.92}, "emptiest_Ti_site_before_it_was_emptied": {"height_A": 3.34, "neighbours_A": {"N": [2.1, 2.12, 2.12, 2.12, 2.16, 2.27]}, "next_atom_beyond_those_A": 2.8, "Voronoi_volume_A3": 9.8}, "nearest_atom_to_that_site_now_A": 2.11, "W_to_that_A": 2.98, "over_the_lowest_form_eV": {"r²SCAN": 0.07}}, {"form": "D", "W": {"height_A": 3.65, "neighbours_A": {"N": [2.09, 2.09, 2.18, 2.19, 2.19, 2.25]}, "next_atom_beyond_those_A": 2.75, "Voronoi_volume_A3": 10.0, "from_the_nearest_Ti_site_A": 0.09, "Bader_charge_e": 1.65}, "emptiest_Ti_site_before_it_was_emptied": {"height_A": 3.34, "neighbours_A": {"N": [2.1, 2.12, 2.12, 2.12, 2.16, 2.27]}, "next_atom_beyond_those_A": 2.8, "Voronoi_volume_A3": 9.8}, "nearest_atom_to_that_site_now_A": 2.11, "W_to_that_A": 2.93, "over_the_lowest_form_eV": {"r²SCAN": 0.14}}, {"form": "E", "W": {"height_A": 3.3, "neighbours_A": {"N": [2.09, 2.1, 2.16, 2.18, 2.22, 2.26]}, "next_atom_beyond_those_A": 2.77, "Voronoi_volume_A3": 10.0, "from_the_nearest_Ti_site_A": 0.07, "Bader_charge_e": 1.68}, "emptiest_Ti_site_before_it_was_emptied": {"height_A": 3.73, "neighbours_A": {"N": [2.11, 2.12, 2.12, 2.12, 2.13, 2.22]}, "next_atom_beyond_those_A": 2.92, "Voronoi_volume_A3": 9.7}, "nearest_atom_to_that_site_now_A": 2.1, "W_to_that_A": 2.93, "over_the_lowest_form_eV": {"r²SCAN": 0.17}}, {"form": "F", "W": {"height_A": 1.29, "neighbours_A": {"N": [2.1, 2.1, 2.12, 2.18, 2.18, 2.36]}, "next_atom_beyond_those_A": 2.82, "Voronoi_volume_A3": 10.2, "from_the_nearest_Ti_site_A": 0.05, "Bader_charge_e": 1.78}, "emptiest_Ti_site_before_it_was_emptied": {"height_A": 1.25, "neighbours_A": {"N": [2.06, 2.1, 2.12, 2.12, 2.16, 2.37]}, "next_atom_beyond_those_A": 2.92, "Voronoi_volume_A3": 10.0}, "nearest_atom_to_that_site_now_A": 2.13, "W_to_that_A": 3.28, "over_the_lowest_form_eV": {"r²SCAN": 0.93}}, {"form": "G", "W": {"height_A": 3.7, "neighbours_A": {"N": [2.06, 2.14, 2.15, 2.17, 2.18, 2.22]}, "next_atom_beyond_those_A": 2.83, "Voronoi_volume_A3": 9.9, "from_the_nearest_Ti_site_A": 0.09, "Bader_charge_e": 1.73}, "emptiest_Ti_site_before_it_was_emptied": {"height_A": 1.74, "neighbours_A": {"N": [2.01, 2.07, 2.12, 2.12, 2.13]}, "next_atom_beyond_those_A": 2.9, "Voronoi_volume_A3": 11.4}, "nearest_atom_to_that_site_now_A": 2.08, "W_to_that_A": 2.86, "over_the_lowest_form_eV": {"r²SCAN": 1.01}}], "main_hops": [{"hop": 1, "between_forms": ["one that isn't listed", "one that isn't listed"], "atoms_that_move_A": [["Ti", 2.74]], "Ti_at_the_top": {"height_A": 2.47, "neighbours_A": {"N": [1.93, 2.07, 2.25, 2.3], "W": [2.49]}, "next_atom_beyond_those_A": 2.62, "Voronoi_volume_A3": 11.8, "Bader_charge_e": 1.69}, "top_over_the_lowest_form_eV": {"r²SCAN": 3.15}}, {"hop": 2, "between_forms": ["F", "F"], "atoms_that_move_A": [["W", 3.28]], "W_at_the_top": {"height_A": 0.25, "neighbours_A": {"N": [1.95, 1.97, 1.99]}, "next_atom_beyond_those_A": 2.45, "Voronoi_volume_A3": 12.1, "Bader_charge_e": 1.62}, "top_over_its_two_ends_eV": {"r²SCAN": [2.31, 2.31]}, "top_over_the_lowest_form_eV": {"r²SCAN": 3.23}}, {"hop": 3, "between_forms": ["one that isn't listed", "one that isn't listed"], "atoms_that_move_A": [["Ti", 2.73]], "Ti_at_the_top": {"height_A": 1.62, "neighbours_A": {"N": [1.8, 1.91, 1.93]}, "next_atom_beyond_those_A": 2.49, "Voronoi_volume_A3": 15.3, "Bader_charge_e": 1.66, "moment_muB": 0.56}, "top_over_the_lowest_form_eV": {"r²SCAN": 3.83}}, {"hop": 4, "between_forms": ["D", "E"], "atoms_that_move_A": [["W", 2.88]], "W_at_the_top": {"height_A": 2.72, "neighbours_A": {"N": [1.84, 1.93, 2.06, 2.09]}, "next_atom_beyond_those_A": 2.54, "Voronoi_volume_A3": 11.4, "Bader_charge_e": 1.85}, "top_over_its_two_ends_eV": {"r²SCAN": [3.72, 3.69]}, "top_over_the_lowest_form_eV": {"r²SCAN": 3.86}}, {"hop": 5, "between_forms": ["B", "one that isn't listed"], "atoms_that_move_A": [["Ti", 2.9]], "Ti_at_the_top": {"height_A": 2.4, "neighbours_A": {"N": [1.88, 1.96, 2.08, 2.22]}, "next_atom_beyond_those_A": 2.45, "Voronoi_volume_A3": 10.9, "Bader_charge_e": 1.74}, "top_over_the_lowest_form_eV": {"r²SCAN": 3.87}}, {"hop": 6, "between_forms": ["one that isn't listed", "one that isn't listed"], "atoms_that_move_A": [["Ti", 2.8]], "Ti_at_the_top": {"height_A": 1.29, "neighbours_A": {"N": [1.88, 2.0, 2.13]}, "next_atom_beyond_those_A": 2.47, "Voronoi_volume_A3": 11.3, "Bader_charge_e": 1.71}, "top_over_the_lowest_form_eV": {"r²SCAN": 3.9}}, {"hop": 7, "between_forms": ["G", "D"], "atoms_that_move_A": [["Ti", 2.9]], "Ti_at_the_top": {"height_A": 2.45, "neighbours_A": {"N": [1.9, 1.91, 2.07, 2.11]}, "next_atom_beyond_those_A": 2.49, "Voronoi_volume_A3": 11.2, "Bader_charge_e": 1.79}, "top_over_its_two_ends_eV": {"r²SCAN": [2.94, 3.81]}, "top_over_the_lowest_form_eV": {"r²SCAN": 3.95}}], "lowest_route_along_[001]": {"hops_in_a_repeat": 14, "repeat_A": {"[001]": 4.23, "[1-50]": 0.0}, "highest_hop": 2, "migration_barrier_eV": {"r²SCAN": 3.23, "PBEsol": 3.42, "RPBE": 3.06}}, "lowest_route_along_[1-50]": {"hops_in_a_repeat": 26, "repeat_A": {"[001]": 0.0, "[1-50]": 10.79}, "highest_hop": 7, "migration_barrier_eV": {"r²SCAN": 3.95, "PBEsol": 4.06, "RPBE": 3.68}}}], "result": {"in the perfect crystal": {"migration_barrier_eV": {"r²SCAN": 4.42, "PBEsol": 4.69, "RPBE": 4.12}}, "along [001]": {"migration_barrier_eV": {"r²SCAN": 3.23, "PBEsol": 3.42, "RPBE": 3.06}}, "along [1-50]": {"migration_barrier_eV": {"r²SCAN": 3.95, "PBEsol": 4.06, "RPBE": 3.68}}, "segregation_energy_eV_negative_if_bound": {"r²SCAN": -0.77, "PBEsol": -0.68, "RPBE": -0.75}, "easiest_top_over_the_lowest_state_in_the_perfect_crystal_eV": {"r²SCAN": 2.46, "PBEsol": 2.73, "RPBE": 2.31}, "easiest_direction_less_the_perfect_crystal_eV": {"r²SCAN": -1.19, "PBEsol": -1.27, "RPBE": -1.06}, "agreement": "The methods agree on the sign. In r²SCAN, PBEsol and RPBE the migration barrier is lower along the boundary. They span 0.21 eV, or 17% of the largest.", "with_the_segregation_energy_counted": {"about": "That difference plus the segregation energy is the change in the activation energy of the flux that this defect carries, while it's dilute and in equilibrium with the perfect crystal. A strongly bound one soon fills its sites, and then gains less. Another defect may carry more.", "easiest_direction_less_the_perfect_crystal_eV": {"r²SCAN": -1.96, "PBEsol": -1.96, "RPBE": -1.81}, "agreement": "The methods agree on the sign. In r²SCAN, PBEsol and RPBE that flux has a lower activation energy along the boundary. They span 0.15 eV, or 8% of the largest."}, "log10_rates": {"about": "The common logarithm of (kT/h) exp(−E/kT), per second, with that migration barrier as E. The prefactor is assumed, and entropies and correlation are left out, so it may be off by a few powers of ten. It's for a defect that is already there.", "at_100_C": {"easiest direction": {"r²SCAN": -30.7, "PBEsol": -33.3, "RPBE": -28.4, "spread": 4.9}, "perfect crystal": {"r²SCAN": -46.8, "PBEsol": -50.5, "RPBE": -42.8, "spread": 7.7}}, "at_400_C": {"easiest direction": {"r²SCAN": -11.0, "PBEsol": -12.5, "RPBE": -9.8, "spread": 2.7}, "perfect crystal": {"r²SCAN": -19.9, "PBEsol": -22.0, "RPBE": -17.7, "spread": 4.3}}}}, "structures": {"of": "W in place of Ti, with one Ti vacancy, at the boundary, relaxed in r²SCAN", "cell_A": [[8.4644, 0.0, 0.0], [4.2322, 10.79, 0.0], [0.0, 0.0, 26.5496]], "boundary_at_z_A": 13.27, "symbols": "N N N N N N N N N N N N Ti Ti Ti Ti Ti Ti Ti Ti Ti Ti Ti Ti N N N N N N N N N N N N N N N N N N N N N N N N N N N N N N N N N N N N N N N N N N N N N N N N N N N N N N N N N N N N N N N N N N N N N N N N N N N N N N N N N N N N N N N N N N N N N N N N N N N N N N N N Ti Ti Ti Ti Ti Ti Ti Ti Ti Ti Ti Ti Ti Ti Ti Ti Ti Ti Ti Ti Ti Ti Ti Ti Ti Ti Ti Ti Ti Ti Ti Ti Ti Ti Ti Ti Ti Ti Ti Ti Ti Ti Ti Ti Ti Ti Ti Ti Ti Ti Ti Ti Ti Ti Ti Ti Ti Ti Ti Ti Ti Ti Ti Ti Ti Ti Ti Ti Ti Ti Ti Ti Ti Ti Ti Ti Ti Ti Ti Ti Ti Ti Ti Ti Ti Ti Ti Ti Ti Ti Ti Ti Ti Ti Ti Ti Ti Ti Ti Ti Ti Ti W", "lowest_form_A": [[1.06, 7.42, 0.96], [3.17, 5.31, 1.12], [1.06, 3.24, 1.57], [3.17, 3.24, 24.98], [1.06, 5.31, 25.43], [3.17, 7.42, 25.59], [5.29, 7.42, 0.96], [7.41, 5.31, 1.12], [5.29, 3.24, 1.57], [7.41, 3.24, 24.98], [5.29, 5.31, 25.43], [7.41, 7.42, 25.59], [3.17, 7.29, 0.97], [1.06, 5.28, 1.25], [3.17, 3.27, 1.74], [1.06, 3.27, 24.81], [3.17, 5.28, 25.3], [1.06, 7.29, 25.58], [7.41, 7.29, 0.97], [5.29, 5.28, 1.25], [7.41, 3.27, 1.74], [5.29, 3.27, 24.81], [7.41, 5.28, 25.3], [5.29, 7.29, 25.58], [3.18, 1.22, 2.02], [1.06, 10.0, 2.5], [3.18, 7.92, 2.93], [1.06, 5.79, 3.28], [3.18, 3.72, 3.68], [1.06, 1.66, 4.14], [3.18, 10.38, 4.58], [1.06, 8.3, 5.0], [3.18, 6.22, 5.41], [1.06, 4.16, 5.82], [3.18, 2.08, 6.23], [1.06, -0.0, 6.64], [3.18, 8.7, 7.05], [1.07, 6.63, 7.48], [3.18, 4.54, 7.8], [1.06, 2.49, 8.28], [3.18, 0.41, 8.69], [1.06, 9.12, 9.14], [3.18, 7.11, 9.56], [1.09, 4.97, 9.96], [3.18, 2.77, 10.39], [1.07, 0.78, 10.78], [3.18, 9.56, 11.25], [1.06, 7.58, 11.74], [3.16, 5.56, 12.27], [1.06, 3.35, 12.3], [3.17, 3.4, 14.19], [1.05, 5.5, 14.39], [3.17, 7.57, 14.86], [1.05, 9.58, 15.29], [3.17, 0.8, 15.76], [1.06, 2.89, 16.18], [3.17, 5.0, 16.56], [1.05, 7.08, 16.98], [3.17, 9.14, 17.41], [1.05, 0.42, 17.85], [3.17, 2.5, 18.26], [1.05, 4.57, 18.68], [3.17, 6.64, 19.1], [1.05, 8.72, 19.51], [3.17, 0.01, 19.91], [1.06, 2.09, 20.32], [3.17, 4.16, 20.73], [1.06, 6.23, 21.14], [3.17, 8.31, 21.56], [1.06, 10.39, 21.97], [3.17, 1.66, 22.41], [1.06, 3.73, 22.85], [3.17, 5.8, 23.27], [1.06, 7.92, 23.63], [3.17, 10.0, 24.06], [1.06, 1.23, 24.53], [7.41, 1.22, 2.02], [5.29, 10.0, 2.5], [7.41, 7.92, 2.93], [5.29, 5.8, 3.29], [7.41, 3.72, 3.7], [5.29, 1.66, 4.14], [7.41, 10.38, 4.58], [5.29, 8.3, 5.0], [7.41, 6.22, 5.42], [5.29, 4.16, 5.82], [7.41, 2.09, 6.23], [5.29, -0.0, 6.64], [7.41, 8.7, 7.04], [5.29, 6.62, 7.46], [7.41, 4.56, 7.88], [5.29, 2.49, 8.29], [7.41, 0.44, 8.7], [5.29, 9.12, 9.14], [7.42, 7.06, 9.57], [5.33, 5.0, 9.99], [7.41, 2.88, 10.35], [5.29, 0.78, 10.78], [7.41, 9.54, 11.26], [5.29, 7.54, 11.68], [7.38, 5.49, 12.17], [5.28, 3.4, 12.3], [7.4, 3.39, 14.23], [5.28, 5.49, 14.43], [7.4, 7.56, 14.85], [5.28, 9.58, 15.3], [7.4, 0.8, 15.77], [5.28, 2.88, 16.18], [7.4, 5.0, 16.56], [5.29, 7.08, 16.98], [7.4, 9.14, 17.41], [5.29, 0.42, 17.85], [7.4, 2.49, 18.27], [5.29, 4.57, 18.69], [7.4, 6.64, 19.1], [5.29, 8.72, 19.51], [7.4, 0.01, 19.91], [5.29, 2.09, 20.32], [7.4, 4.16, 20.73], [5.29, 6.23, 21.14], [7.4, 8.31, 21.55], [5.29, 10.39, 21.97], [7.4, 1.66, 22.41], [5.29, 3.73, 22.85], [7.4, 5.8, 23.27], [5.29, 7.92, 23.63], [7.4, 10.0, 24.06], [5.29, 1.23, 24.53], [1.06, 1.25, 2.19], [3.18, 10.06, 2.61], [1.06, 7.97, 2.88], [3.18, 5.8, 3.33], [1.06, 3.73, 3.72], [3.18, 1.67, 4.17], [1.06, 10.37, 4.61], [3.18, 8.28, 4.97], [1.06, 6.2, 5.35], [3.18, 4.15, 5.74], [1.06, 2.09, 6.19], [3.18, -0.01, 6.66], [1.06, 8.7, 7.08], [3.18, 6.6, 7.55], [1.11, 4.59, 8.02], [3.18, 2.54, 8.31], [1.06, 0.42, 8.66], [3.18, 9.17, 9.09], [1.14, 7.0, 9.59], [1.14, 2.8, 10.4], [3.18, 0.69, 10.65], [1.07, 9.52, 11.08], [3.18, 7.5, 11.5], [3.16, 3.61, 12.25], [1.07, 3.54, 14.23], [3.18, 5.55, 14.53], [1.05, 7.53, 15.02], [3.17, 9.54, 15.47], [1.05, 0.74, 15.88], [3.17, 2.83, 16.12], [1.06, 5.0, 16.63], [3.17, 7.06, 17.02], [1.05, 9.12, 17.44], [3.17, 0.44, 17.88], [1.05, 2.51, 18.23], [3.17, 4.57, 18.63], [1.05, 6.65, 19.05], [3.17, 8.72, 19.47], [1.06, 0.01, 19.91], [3.17, 2.09, 20.36], [1.06, 4.15, 20.77], [3.17, 6.23, 21.19], [1.06, 8.3, 21.59], [3.17, 10.37, 21.94], [1.06, 1.68, 22.38], [3.17, 3.74, 22.82], [1.06, 5.8, 23.21], [3.17, 7.98, 23.68], [1.06, 10.06, 23.94], [3.17, 1.26, 24.36], [5.29, 1.25, 2.19], [7.41, 10.05, 2.61], [5.29, 7.97, 2.88], [7.41, 5.8, 3.35], [5.29, 3.73, 3.72], [7.41, 1.68, 4.18], [5.29, 10.37, 4.61], [7.41, 8.28, 4.97], [5.29, 6.21, 5.37], [7.41, 4.15, 5.78], [5.29, 2.09, 6.2], [7.41, 0.01, 6.65], [5.29, 8.7, 7.09], [7.41, 6.63, 7.52], [5.24, 4.59, 7.99], [7.41, 2.51, 8.33], [5.3, 0.43, 8.67], [7.41, 9.12, 9.1], [5.22, 7.01, 9.54], [7.43, 4.99, 9.98], [5.22, 2.86, 10.4], [7.4, 0.74, 10.66], [5.28, 9.53, 11.07], [7.41, 7.52, 11.51], [5.3, 5.52, 11.94], [7.42, 3.51, 12.3], [5.27, 3.52, 14.22], [7.38, 5.53, 14.55], [5.29, 7.52, 15.02], [7.4, 9.54, 15.47], [5.29, 0.74, 15.88], [7.4, 2.83, 16.14], [5.28, 5.0, 16.62], [7.4, 7.06, 17.01], [5.29, 9.13, 17.45], [7.4, 0.44, 17.88], [5.29, 2.51, 18.23], [7.4, 4.58, 18.63], [5.29, 6.65, 19.05], [7.4, 8.72, 19.46], [5.29, 0.01, 19.91], [7.4, 2.09, 20.36], [5.29, 4.15, 20.78], [7.4, 6.23, 21.19], [5.29, 8.3, 21.59], [7.4, 10.37, 21.94], [5.29, 1.68, 22.38], [7.4, 3.74, 22.82], [5.29, 5.8, 23.21], [7.41, 7.98, 23.68], [5.29, 10.06, 23.94], [7.4, 1.26, 24.36], [1.02, 5.49, 11.9]], "top_of_the_easiest_route_A": [[1.06, 7.42, 0.96], [3.17, 5.31, 1.12], [1.06, 3.24, 1.57], [3.17, 3.24, 24.98], [1.06, 5.31, 25.43], [3.17, 7.42, 25.59], [5.29, 7.42, 0.96], [7.41, 5.31, 1.12], [5.29, 3.24, 1.57], [7.41, 3.24, 24.98], [5.29, 5.31, 25.43], [7.41, 7.42, 25.59], [3.17, 7.29, 0.97], [1.06, 5.28, 1.25], [3.17, 3.27, 1.74], [1.06, 3.27, 24.81], [3.17, 5.28, 25.3], [1.06, 7.29, 25.58], [7.41, 7.29, 0.97], [5.29, 5.28, 1.25], [7.41, 3.27, 1.74], [5.29, 3.27, 24.81], [7.41, 5.28, 25.3], [5.29, 7.29, 25.58], [3.19, 1.22, 2.01], [1.08, 10.0, 2.49], [3.19, 7.92, 2.92], [1.08, 5.79, 3.28], [3.19, 3.72, 3.69], [1.08, 1.65, 4.12], [3.2, 10.38, 4.57], [1.09, 8.3, 4.99], [3.21, 6.22, 5.39], [1.09, 4.14, 5.78], [3.21, 2.07, 6.22], [1.1, -0.01, 6.63], [3.22, 8.7, 7.03], [1.1, 6.62, 7.46], [3.22, 4.55, 7.83], [1.11, 2.48, 8.26], [3.23, 0.39, 8.7], [1.12, 9.11, 9.15], [3.25, 7.05, 9.5], [1.12, 4.94, 9.86], [3.22, 2.87, 10.36], [1.12, 0.78, 10.74], [3.26, 9.6, 11.23], [1.21, 7.52, 11.85], [3.28, 5.47, 11.9], [1.07, 3.28, 12.34], [3.17, 3.32, 14.23], [0.92, 5.56, 14.54], [3.08, 7.54, 14.85], [0.98, 9.63, 15.31], [3.11, 0.82, 15.81], [1.02, 2.91, 16.18], [3.11, 4.97, 16.68], [0.98, 7.1, 17.01], [3.11, 9.15, 17.41], [1.01, 0.43, 17.86], [3.13, 2.51, 18.29], [1.01, 4.58, 18.71], [3.13, 6.65, 19.1], [1.01, 8.72, 19.52], [3.13, 0.02, 19.92], [1.02, 2.1, 20.33], [3.14, 4.16, 20.77], [1.02, 6.24, 21.16], [3.14, 8.32, 21.56], [1.03, 10.39, 21.98], [3.15, 1.66, 22.43], [1.04, 3.73, 22.86], [3.16, 5.8, 23.27], [1.04, 7.92, 23.63], [3.16, 10.01, 24.06], [1.04, 1.23, 24.54], [7.42, 1.22, 2.01], [5.31, 10.0, 2.49], [7.42, 7.91, 2.92], [5.31, 5.79, 3.28], [7.42, 3.72, 3.69], [5.31, 1.65, 4.13], [7.44, 10.37, 4.57], [5.32, 8.3, 4.99], [7.44, 6.22, 5.4], [5.32, 4.15, 5.8], [7.44, 2.08, 6.22], [5.33, -0.01, 6.63], [7.46, 8.7, 7.04], [5.34, 6.62, 7.44], [7.46, 4.56, 7.86], [5.34, 2.48, 8.28], [7.46, 0.41, 8.69], [5.36, 9.13, 9.12], [7.49, 7.05, 9.59], [5.35, 4.99, 9.97], [7.45, 2.88, 10.37], [5.35, 0.79, 10.78], [7.5, 9.55, 11.26], [5.38, 7.54, 11.65], [7.38, 5.46, 12.13], [5.31, 3.41, 12.31], [7.39, 3.45, 14.24], [5.25, 5.5, 14.41], [7.3, 7.59, 14.87], [5.21, 9.6, 15.3], [7.35, 0.83, 15.77], [5.24, 2.91, 16.19], [7.34, 5.02, 16.57], [5.22, 7.08, 16.98], [7.34, 9.16, 17.43], [5.24, 0.44, 17.86], [7.36, 2.51, 18.27], [5.24, 4.58, 18.69], [7.36, 6.65, 19.11], [5.24, 8.72, 19.51], [7.37, 0.02, 19.92], [5.26, 2.1, 20.33], [7.37, 4.17, 20.75], [5.26, 6.24, 21.15], [7.38, 8.32, 21.56], [5.26, 10.39, 21.98], [7.38, 1.66, 22.42], [5.27, 3.73, 22.86], [7.39, 5.8, 23.27], [5.27, 7.92, 23.63], [7.39, 10.01, 24.07], [5.28, 1.22, 24.54], [1.07, 1.25, 2.18], [3.19, 10.05, 2.6], [1.07, 7.97, 2.87], [3.2, 5.8, 3.32], [1.08, 3.73, 3.73], [3.2, 1.66, 4.16], [1.09, 10.36, 4.6], [3.21, 8.29, 4.95], [1.09, 6.22, 5.34], [3.22, 4.14, 5.76], [1.09, 2.06, 6.16], [3.22, -0.01, 6.64], [1.1, 8.71, 7.09], [3.21, 6.64, 7.46], [1.11, 4.53, 7.83], [3.22, 2.49, 8.3], [1.11, 0.43, 8.66], [3.22, 9.12, 9.08], [1.13, 6.96, 9.57], [3.18, 4.98, 9.89], [1.1, 2.88, 10.42], [3.22, 0.72, 10.66], [1.13, 9.53, 11.1], [3.26, 7.6, 11.44], [3.12, 3.54, 12.32], [1.1, 3.61, 14.22], [0.86, 7.64, 15.07], [3.12, 9.6, 15.49], [1.01, 0.77, 15.9], [3.12, 2.92, 16.14], [1.05, 5.02, 16.66], [3.11, 7.01, 17.0], [1.01, 9.15, 17.47], [3.12, 0.46, 17.9], [1.01, 2.52, 18.25], [3.12, 4.57, 18.72], [1.01, 6.67, 19.07], [3.13, 8.73, 19.47], [1.02, 0.02, 19.92], [3.14, 2.09, 20.38], [1.02, 4.16, 20.78], [3.14, 6.24, 21.21], [1.03, 8.3, 21.6], [3.15, 10.38, 21.96], [1.03, 1.68, 22.39], [3.16, 3.74, 22.82], [1.04, 5.8, 23.22], [3.16, 7.98, 23.68], [1.04, 10.06, 23.95], [3.16, 1.26, 24.37], [5.3, 1.25, 2.18], [7.43, 10.05, 2.6], [5.31, 7.98, 2.86], [7.42, 5.79, 3.32], [5.31, 3.73, 3.72], [7.43, 1.67, 4.16], [5.32, 10.36, 4.6], [7.44, 8.28, 4.95], [5.33, 6.22, 5.35], [7.43, 4.14, 5.76], [5.33, 2.07, 6.18], [7.44, -0.01, 6.64], [5.34, 8.7, 7.08], [7.47, 6.63, 7.51], [5.34, 4.56, 7.9], [7.45, 2.49, 8.31], [5.35, 0.43, 8.67], [7.49, 9.09, 9.11], [5.37, 7.03, 9.51], [7.53, 4.99, 9.94], [5.33, 2.83, 10.43], [7.49, 0.73, 10.65], [5.39, 9.52, 11.06], [7.56, 7.47, 11.57], [5.34, 5.55, 11.98], [7.48, 3.56, 12.32], [5.21, 3.58, 14.23], [7.34, 5.55, 14.55], [5.24, 7.5, 15.01], [7.31, 9.58, 15.5], [5.21, 0.76, 15.91], [7.37, 2.86, 16.13], [5.17, 5.02, 16.62], [7.32, 7.06, 17.04], [5.21, 9.13, 17.45], [7.35, 0.46, 17.88], [5.25, 2.52, 18.25], [7.36, 4.59, 18.64], [5.24, 6.66, 19.05], [7.36, 8.72, 19.47], [5.25, 0.01, 19.91], [7.37, 2.09, 20.37], [5.26, 4.16, 20.79], [7.37, 6.23, 21.2], [5.26, 8.3, 21.6], [7.38, 10.38, 21.95], [5.27, 1.68, 22.39], [7.38, 3.74, 22.83], [5.28, 5.8, 23.22], [7.39, 7.98, 23.69], [5.27, 10.06, 23.95], [7.39, 1.26, 24.37], [2.48, 6.26, 13.52]]}, "run_times": ["search for forms and paths on the learned potential PET-MAD (231 atoms): 6,778 s on 16 vCPUs (AMD EPYC).", "r²SCAN relaxations of forms, paths and saddles in the DFT code, 21 runs (231 atoms): 16 to 198 s each on one H100.", "force constants on the learned potential PET-MAD, from which DFT's optimiser starts, 19 runs (231 atoms): 56 to 418 s each on 8 vCPUs (AMD EPYC, Intel Xeon).", "search for forms and paths on the learned potential PET-MAD, 13 runs (127 to 231 atoms): 3 to 814 s each on 8 vCPUs (AMD EPYC, Intel Xeon).", "r²SCAN single point, with a search for lower electronic states, in the DFT code, 32 runs (127 to 231 atoms): 32 to 129 s each on one H100.", "PBEsol stresses of the perfect crystal, for its lattice, in the DFT code (2 atoms): 5 s on 16 vCPUs (AMD EPYC).", "PBEsol single point, with a search for lower electronic states, in the DFT code, 26 runs (127 to 232 atoms): 21 to 47 s each on one H100.", "RPBE stresses of the perfect crystal, for its lattice, in the DFT code (2 atoms): 5 s on 16 vCPUs (AMD EPYC).", "RPBE single point, with a search for lower electronic states, in the DFT code, 26 runs (127 to 232 atoms): 22 to 47 s each on one H100.", "r²SCAN single point, with a search for lower electronic states, in the DFT code (232 atoms): 71 s on one H200.", "r²SCAN relaxations of forms, paths and saddles in the DFT code, 3 runs (127 atoms): 694 to 943 s each on 8 vCPUs (AMD EPYC 9755).", "r²SCAN single point, with a search for lower electronic states, in the DFT code (128 atoms): 316 s on 16 vCPUs (AMD EPYC).", "PBEsol single point, with a search for lower electronic states, in the DFT code (128 atoms): 151 s on 16 vCPUs (AMD EPYC).", "RPBE single point, with a search for lower electronic states, in the DFT code (128 atoms): 141 s on 16 vCPUs (AMD EPYC)."]}